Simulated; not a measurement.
{"material": "amorphous SiO₂/largely crystalline HfO₂ with an oxide layer of 50% Ba and 50% Y", "family": "dipole layers between amorphous silica and largely crystalline hafnia", "design": {"dopant": "Y", "codopant": "Ba", "share": 50}, "added_cations_1e14_per_cm2": {"Ba": 3.63, "Y": 3.63}, "method": "Learned potentials made this structure. NEP89 quenched the two films, and PET-MAD relaxed them, and then, with every mass set to 25 u, melted the middle of the stack at 5000 K, held it at 3200 K for 4.5 ps, cooled it to 1400 K in 9 ps and then to 100 K, and relaxed it. r²SCAN at 500 eV (PAW, Γ point, dipole correction) then relaxed it for up to 12 steps, towards 0.12 eV/Å. Atoms tagged 0 stayed where the potentials put them, and those tagged 2 moved as one body. The undoped stacks' and crystalline oxides' values were calculated beforehand in the DFT code, with the same PAW files. A threshold shift is the vacuum step of a blank, which is the same stack with a layer of HfO₂, less this stack's.", "check_against_measurements": "This method missed its check: for six elements, differences between mean shifts were 0.32 V off, where 0.25 was allowed and predicting no change gives 0.44. That supports a large change's direction, and not its size. The other quantities are unchecked. No measured shift was compared for Ba. Measured with Y alone, in other stacks: −0.14 V for 0.1 nm of its oxide, and −0.22 V for 0.7 nm (Zheng et al., IEEE Transactions on Electron Devices, 2022).", "limits": "There is no silicon channel, gate metal or fixed charge, and the layer was put at the interface by hand. The potentials have no explicit long-range electrostatics. PET-MAD's energies favour large dipoles more than r²SCAN's do, so it probably exaggerates differences between layers. The slab's free faces can set its gap. The melt's height is fixed by an assumed volume for each oxide, which the added thickness mostly repeats.", "note": "This is one small glass. Its step scatters from glass to glass by 0.6 to 1.2 V, depending on the layer, so only the mean of many is a prediction. A state's shares are as the DFT code divides it among the atoms, and another division would give other shares.", "zero_of_the_shifts": "The blank only adds HfO₂ to HfO₂, which should shift nothing, yet its vacuum step lies 0.26 ± 0.05 V from that of the stack with no layer, for an unknown cause. So the zero of these shifts is unsure by about that much, and those from the blank were mostly more negative than the measured ones.", "threshold_shift_of_all_cells_V": {"mean": -1.091, "standard_error": 0.063, "cells": 128, "mean_from_the_stack_with_no_layer": -0.827}, "r2SCAN": {"vacuum_step_hafnia_less_silica_eV": -0.401, "slab_gap_eV": 3.732, "highest_filled_state_shares": {"O": 0.95, "Si": 0.0, "Hf": 0.05, "Y": 0.0, "Ba": 0.0}, "lowest_empty_state_shares": {"O": 0.63, "Si": 0.06, "Hf": 0.11, "Y": 0.07, "Ba": 0.13}, "threshold_shift_V": -0.347, "largest_force_left_eV_per_angstrom": 0.112, "dopants": {"Ba": {"effective_coordination_number": 5.43, "oxygen_bond_angstrom": 2.703, "share_of_its_oxygens_on_Si": 0.47, "share_of_its_oxygens_on_Hf": 0.59}, "Y": {"effective_coordination_number": 5.32, "oxygen_bond_angstrom": 2.276, "share_of_its_oxygens_on_Si": 0.19, "share_of_its_oxygens_on_Hf": 0.86}}, "Si_O_Si_bridges": 45, "oxygens_on_one_Si": 7, "O_O_bonds": 0}, "structure_from_the_learned_potentials": {"cell_angstrom": [10.5, 10.5, 29.0], "elements": "O Si Si O Si Si O O O O O O O O Si Si O Si O O Si O Si O O O O O O O O O Si Si Si Si O Si O O O O O O O O O Si Si Si O O Si O Si Si Si O O Si O Si O O O O O O O O Si O O O O Hf O Hf Hf O O Hf O O Hf O O O O O O O O O Hf O O O O Hf Hf O Hf Hf Hf O O Hf O Hf O O Hf Hf Hf O Hf O Hf Hf O Hf O O O O O O O O O O O O Hf O O Hf O O Hf Hf O O Y O Ba Ba O Y Ba O O O Ba O Y O O O O Y", "tags": "001111010100100111101010100001111000001110011111100001000101111000001001212112212111211222221112121212211222212222211212111111122121111222211212111111111111111111", "positions_angstrom": [[3.792, 8.636, 7.55], [7.759, 6.128, 5.817], [9.179, 1.076, 9.174], [3.569, 2.326, 12.822], [10.464, 8.77, 8.773], [2.135, 9.426, 10.982], [2.529, 9.743, 5.621], [3.879, 5.11, 9.702], [0.84, 8.974, 7.425], [9.697, 7.333, 8.93], [9.82, 1.981, 7.953], [0.315, 0.647, 5.933], [0.904, 8.724, 10.099], [5.934, 2.507, 5.527], [5.158, 8.145, 8.292], [2.298, 3.414, 12.969], [7.743, 4.19, 12.037], [3.214, 0.958, 8.984], [5.139, 3.984, 11.703], [5.305, 6.587, 7.909], [1.163, 1.65, 10.988], [7.894, 6.068, 7.428], [5.932, 7.274, 11.044], [7.062, 10.428, 5.481], [6.691, 5.994, 10.386], [6.581, 5.103, 5.369], [7.075, 1.338, 7.679], [5.059, 8.904, 5.244], [7.426, 7.683, 5.408], [5.308, 8.24, 9.884], [5.962, 1.858, 13.158], [6.724, 3.407, 9.535], [7.44, 4.538, 10.46], [0.003, 4.905, 5.956], [1.467, 10.311, 6.706], [2.9, 5.617, 5.75], [6.392, 8.9, 7.549], [5.436, 4.038, 5.835], [2.705, 4.804, 12.108], [5.324, 1.553, 10.634], [7.702, 1.12, 9.912], [0.161, 3.307, 5.803], [8.515, 2.015, 5.63], [6.64, 8.152, 12.134], [1.47, 0.234, 11.717], [10.169, 1.518, 10.4], [2.413, 2.026, 9.997], [8.209, 4.568, 13.596], [6.258, 1.777, 9.141], [7.073, 1.446, 6.061], [10.377, 5.223, 7.555], [4.625, 1.343, 8.259], [3.629, 8.592, 5.914], [8.887, 4.969, 9.742], [6.535, 8.962, 5.91], [9.963, 1.967, 6.333], [4.356, 5.309, 8.174], [1.062, 2.816, 12.109], [9.2, 5.596, 5.235], [4.084, 5.114, 11.29], [3.183, 10.068, 9.891], [5.044, 2.396, 11.967], [9.413, 9.985, 8.874], [1.372, 5.433, 5.282], [4.016, 4.548, 5.163], [2.956, 5.472, 7.376], [5.168, 4.098, 7.45], [2.117, 0.875, 7.78], [8.223, 3.368, 14.757], [3.246, 7.139, 5.343], [9.157, 5.873, 8.408], [7.685, 5.238, 17.936], [4.456, 7.536, 23.837], [7.272, 5.644, 14.429], [0.959, 10.35, 23.792], [6.387, 8.876, 19.1], [4.62, 9.038, 20.254], [0.958, 3.731, 22.302], [4.459, 8.982, 22.315], [0.766, 3.939, 20.154], [6.21, 5.146, 21.82], [2.553, 4.621, 19.625], [6.384, 3.009, 18.5], [4.433, 3.94, 20.116], [4.458, 3.73, 22.304], [10.064, 6.734, 18.978], [2.45, 6.269, 18.604], [6.21, 10.395, 21.83], [0.957, 5.096, 23.777], [7.956, 10.35, 23.791], [7.96, 5.097, 23.777], [2.708, 5.144, 21.821], [7.879, 4.029, 20.267], [9.645, 0.371, 18.704], [3.007, 10.029, 19.656], [7.956, 2.292, 23.833], [8.345, 8.719, 14.719], [7.956, 7.537, 23.835], [5.679, 6.793, 16.11], [6.207, 6.392, 23.407], [4.686, 1.134, 14.674], [4.456, 2.29, 23.835], [0.958, 8.984, 22.317], [0.731, 6.635, 17.255], [7.937, 7.258, 15.841], [2.709, 2.616, 22.02], [9.708, 7.869, 22.025], [7.958, 8.983, 22.316], [9.707, 10.396, 21.835], [6.198, 4.943, 19.452], [6.207, 7.869, 22.024], [2.707, 10.397, 21.832], [9.707, 6.391, 23.407], [9.706, 1.149, 23.416], [2.708, 6.392, 23.407], [1.114, 9.109, 20.147], [9.499, 4.754, 19.219], [0.958, 2.292, 23.831], [9.902, 8.917, 19.181], [6.207, 1.145, 23.414], [3.768, 8.886, 17.882], [0.571, 2.008, 18.082], [0.264, 8.634, 17.321], [4.1, 1.145, 19.516], [0.335, 4.573, 17.532], [9.758, 6.321, 15.922], [6.617, 0.232, 18.461], [9.707, 2.617, 22.021], [4.462, 10.348, 23.789], [5.599, 6.87, 19.039], [4.459, 5.096, 23.777], [5.972, 10.249, 14.753], [7.693, 8.37, 17.523], [2.478, 3.108, 18.284], [4.181, 6.87, 17.478], [9.709, 5.144, 21.819], [6.206, 2.617, 22.021], [7.956, 3.731, 22.302], [2.708, 7.87, 22.025], [3.174, 10.403, 14.839], [4.456, 2.525, 18.23], [2.708, 1.147, 23.414], [8.049, 8.908, 20.164], [0.958, 7.536, 23.836], [10.414, 3.938, 15.392], [1.889, 3.776, 14.436], [0.448, 6.456, 11.745], [8.178, 0.251, 16.305], [2.482, 7.244, 16.177], [2.15, 9.536, 16.508], [7.643, 10.337, 12.576], [4.642, 6.534, 11.792], [9.27, 2.824, 18.562], [4.976, 2.348, 16.221], [4.472, 8.087, 13.983], [4.728, 4.789, 17.72], [6.46, 4.386, 16.305], [1.888, 0.424, 18.138], [0.161, 1.878, 16.234], [9.754, 5.028, 13.447], [2.508, 8.305, 12.034], [7.812, 1.585, 19.614]]}, "structure_after_r2SCAN": {"cell_angstrom": [10.5, 10.5, 29.0], "elements": "O Si Si O Si Si O O O O O O O O Si Si O Si O O Si O Si O O O O O O O O O Si Si Si Si O Si O O O O O O O O O Si Si Si O O Si O Si Si Si O O Si O Si O O O O O O O O Si O O O O Hf O Hf Hf O O Hf O O Hf O O O O O O O O O Hf O O O O Hf Hf O Hf Hf Hf O O Hf O Hf O O Hf Hf Hf O Hf O Hf Hf O Hf O O O O O O O O O O O O Hf O O Hf O O Hf Hf O O Y O Ba Ba O Y Ba O O O Ba O Y O O O O Y", "tags": "001111010100100111101010100001111000001110011111100001000101111000001001212112212111211222221112121212211222212222211212111111122121111222211212111111111111111111", "positions_angstrom": [[3.792, 8.636, 7.55], [7.759, 6.128, 5.817], [9.243, 1.11, 9.218], [3.776, 2.329, 12.786], [10.502, 8.752, 8.793], [2.204, 9.403, 10.947], [2.529, 9.743, 5.621], [3.92, 5.114, 9.701], [0.84, 8.974, 7.425], [9.679, 7.35, 8.911], [9.82, 1.981, 7.953], [0.315, 0.647, 5.933], [1.002, 8.637, 10.068], [5.934, 2.507, 5.527], [5.158, 8.145, 8.292], [2.499, 3.388, 12.971], [7.89, 4.128, 11.961], [3.227, 0.969, 8.978], [5.301, 3.998, 11.642], [5.305, 6.587, 7.909], [1.217, 1.642, 11.028], [7.894, 6.068, 7.428], [6.031, 7.268, 10.995], [7.062, 10.428, 5.481], [6.773, 5.981, 10.338], [6.581, 5.103, 5.369], [7.075, 1.338, 7.679], [5.059, 8.904, 5.244], [7.426, 7.683, 5.408], [5.328, 8.227, 9.877], [6.228, 1.865, 12.985], [6.769, 3.412, 9.478], [7.508, 4.512, 10.42], [0.003, 4.905, 5.956], [1.467, 10.311, 6.706], [2.9, 5.617, 5.75], [6.392, 8.9, 7.549], [5.436, 4.038, 5.835], [2.831, 4.738, 12.035], [5.361, 1.55, 10.563], [7.751, 1.141, 9.896], [0.161, 3.307, 5.803], [8.515, 2.015, 5.63], [6.791, 8.173, 12.026], [1.445, 0.167, 11.666], [10.211, 1.624, 10.437], [2.438, 2.021, 10.009], [8.485, 4.49, 13.465], [6.292, 1.788, 9.122], [7.073, 1.446, 6.061], [10.377, 5.223, 7.555], [4.625, 1.343, 8.259], [3.629, 8.592, 5.914], [8.943, 4.936, 9.705], [6.535, 8.962, 5.91], [9.963, 1.967, 6.333], [4.356, 5.309, 8.174], [1.217, 2.708, 12.244], [9.2, 5.596, 5.235], [4.21, 5.108, 11.271], [3.226, 10.075, 9.866], [5.198, 2.406, 11.898], [9.511, 10.009, 8.988], [1.372, 5.433, 5.282], [4.016, 4.548, 5.163], [2.956, 5.472, 7.376], [5.168, 4.098, 7.45], [2.117, 0.875, 7.78], [8.486, 3.323, 14.652], [3.246, 7.139, 5.343], [9.157, 5.873, 8.408], [8.152, 5.392, 17.67], [4.996, 7.668, 23.572], [7.648, 5.648, 14.276], [1.499, 10.482, 23.527], [6.9, 9.015, 18.851], [5.145, 9.149, 19.989], [1.498, 3.862, 22.037], [4.999, 9.114, 22.05], [1.289, 4.06, 19.894], [6.75, 5.277, 21.555], [3.07, 4.772, 19.373], [6.871, 3.167, 18.268], [4.946, 4.066, 19.875], [4.997, 3.861, 22.039], [10.542, 6.871, 18.733], [2.898, 6.418, 18.363], [6.75, 10.527, 21.565], [1.497, 5.227, 23.512], [8.496, 10.481, 23.526], [8.5, 5.228, 23.512], [3.248, 5.276, 21.556], [8.4, 4.176, 20.007], [10.161, 0.508, 18.511], [3.527, 10.131, 19.407], [8.495, 2.424, 23.568], [8.772, 8.711, 14.449], [8.495, 7.668, 23.57], [6.089, 6.918, 15.883], [6.747, 6.523, 23.142], [5.143, 1.182, 14.588], [4.996, 2.422, 23.57], [1.498, 9.115, 22.052], [1.186, 6.765, 16.989], [8.335, 7.298, 15.632], [3.249, 2.747, 21.754], [10.248, 8.001, 21.76], [8.498, 9.114, 22.051], [10.247, 10.527, 21.57], [6.708, 5.097, 19.217], [6.747, 8.0, 21.759], [3.247, 10.528, 21.567], [10.247, 6.522, 23.142], [10.246, 1.28, 23.151], [3.247, 6.523, 23.142], [1.646, 9.204, 19.894], [10.024, 4.895, 19.007], [1.498, 2.424, 23.566], [10.417, 9.034, 18.979], [6.747, 1.276, 23.149], [4.232, 9.03, 17.628], [1.075, 2.126, 17.901], [0.693, 8.771, 17.081], [4.627, 1.244, 19.32], [0.845, 4.721, 17.316], [10.199, 6.407, 15.673], [7.146, 0.371, 18.212], [10.247, 2.748, 21.756], [5.002, 10.48, 23.524], [6.086, 7.01, 18.789], [4.999, 5.227, 23.512], [6.436, 10.315, 14.672], [8.135, 8.475, 17.264], [2.973, 3.221, 18.084], [4.637, 7.0, 17.28], [10.248, 5.276, 21.554], [6.746, 2.748, 21.756], [8.496, 3.863, 22.037], [3.248, 8.002, 21.76], [3.615, 10.482, 14.631], [4.936, 2.644, 18.068], [3.248, 1.278, 23.15], [8.561, 9.019, 19.907], [1.498, 7.668, 23.571], [10.706, 4.005, 15.296], [2.209, 3.88, 14.429], [0.708, 6.483, 11.778], [8.747, 0.302, 16.1], [2.922, 7.392, 15.935], [2.56, 9.673, 16.297], [7.968, 10.316, 12.47], [4.766, 6.523, 11.785], [9.759, 2.976, 18.283], [5.416, 2.462, 16.067], [4.781, 8.176, 13.892], [5.148, 4.932, 17.528], [6.857, 4.435, 16.128], [2.391, 0.556, 17.93], [0.64, 1.942, 16.058], [10.035, 4.884, 13.275], [2.646, 8.317, 12.002], [8.317, 1.745, 19.365]]}, "run_times": ["melt and quench of 2 cells with the learned potential PET-MAD, 64 runs (162 atoms): 2,029 to 4,530 s each on 4 vCPUs (AMD EPYC, Intel Xeon).", "r²SCAN relaxation, 128 runs (162 atoms): 105 to 1,453 s each on 16 vCPUs (AMD EPYC, Intel Xeon).", "HSE06 single point, 4 runs (162 atoms): 361 to 460 s each on 16 vCPUs (AMD EPYC)."]}